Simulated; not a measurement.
{"formula": "Zr5Al3P", "space_group": "P6_3/mcm", "property": "optical response and colour of a metal", "method": {"name": "r²SCAN", "program": "dft", "known_error": "In our tests on 21 metals, its reflectance near 633 nm missed the measured one by 4 percentage points in the median, but by 19 to 28 in copper, TiN and AuAl₂, and in an earlier test by 38 in VN."}, "notes": ["The spectrum is that of independent particles, without local fields or spin–orbit coupling. The free electrons' damping isn't calculated, but taken as 0.1 eV. The transitions between bands are smeared by 0.1 eV, and their lifetimes, which would smooth peaks and dips, are left out.", "A reflectance is a flat surface's at normal incidence, and the colour is that of its mirror reflection in daylight. They and ε are means over polarisations. The film is free-standing and has that mean ε, and the sunlight is AM1.5G. The sphere is far smaller than the wavelength, and a value for a range is a mean over photon energy.", "The lowest plasmon is taken as the first energy at which ε₁ rises through zero with an ε₂ under 2, or under 5 if that zero is sharp. The strongest peak of energy loss can lie far higher. Over 8 eV ε₁ often grazes zero, so the plasmon can be many eV wide, and another zero could have counted. Its energy hasn't been tested against measurement."], "values": {"unscreened_plasma_energy_of_free_electrons_eV": 2.64, "least_unscreened_plasma_energy_over_polarisations_eV": 2.06, "polarisation_of_plasmon_and_onset": "along c", "lowest_plasmon_eV": 16.68, "interband_onset_eV": null, "reflectance_percent": {"450 nm": 47, "550 nm": 51, "633 nm": 52, "650 nm": 54}, "permittivity_at_633_nm": {"ε1": -0.01, "ε2": 18}, "interband_ε2": {"0.5 eV": 47, "0.75 eV": 34, "1 eV": 31, "1.25 eV": 30, "1.5 eV": 26, "2 eV": 18, "3 eV": 12, "5 eV": 9.9}, "plasmonic_quality_−ε1/ε2_at_633_nm": 0.0, "colour_CIELAB": {"L*": 76, "a*": 0, "b*": 4, "C*": 4}, "sunlight_absorbed_by_an_opaque_piece_percent": 45, "daylight_through_a_10_nm_film_percent": 26, "width_of_hyperbolic_range_eV": 0.0, "absorption_of_a_small_sphere_in_water_um2_per_um3": {"400 to 700 nm": 17, "700 to 1350 nm": 5.0}, "mean_interband_ε2_from_800_to_2500_nm": 32}, "structure": {"cell": {"a": 8.361, "c": 5.92}, "sites": [["Zr", "4d", "1/3", "2/3", 0], ["Zr", "6g", 0.2516, 0, 0.25], ["Al", "6g", 0.6035, 0, 0.25], ["P", "2b", 0, 0, 0]], "relaxed_in": "r²SCAN", "starting_structure": "a calculated one from the Alexandria database"}, "ground_state": {"method": "r²SCAN", "program": "dft", "energy_above_hull_meV_per_atom": 59, "magnetic_order": "none"}, "notes_on_the_results": {"notes": ["The free electrons' plasma energy is 2.64 eV (2.1 across c and 3.5 along c). The plasmon is given for light polarised along c, where the crystal conducts best. That polarisation's ε₁ first rises through zero at 1.28 eV, but with an ε₂ of 24 that is too damped to count as a plasmon. The lowest zero that is sharp, or has little loss, is the plasmon at 16.68 eV.", "For light polarised along c, the ε₂ of the transitions between bands is already over 1 at 0.3 eV, the lowest energy that is looked at, so no onset is given. A clear window, in which it stays under 1 just above the plasmon, is looked for only where the plasmon lies under 5 eV.", "At 633 nm, by axis, ε is −1.2 + 18i across c and 2.4 + 19i along c. Depending on the polarisation, it reflects 53% across c and 50% along c, a contrast of 3 points.", "The absorption of a small sphere of it in water has no strong, clear peak between 0.5 and 5 eV, but rises to 42 μm² per μm³ by 5 eV. The sphere's plasmon needs ε₁ near −3.5 and a small ε₂.", "From 0.43 eV to 1.28 eV, ε₁ is negative for one polarisation and positive for another, and that is the widest of several such stretches. But to count as hyperbolic it has to be larger in size than ε₂ in both, and no such range is 0.05 eV wide. Within that stretch it comes nearest at 0.84 eV, where ε is 11 + 34i across c and −9.6 + 29i along c."]}, "run_times": {"this_property": ["r²SCAN single point with independent-particle optics (18 atoms, 216 k-points, 229 bands, k·p interpolation between the k-points): 2.7 min on 4 vCPUs (AMD EPYC)."]}}